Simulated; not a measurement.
{"material": "amorphous Ge₂₁S₄₄Te₃₅", "nominal_atomic_percent": {"Ge": 21.0, "S": 44.0, "Te": 35.0}, "how_its_cells_were_made": "A learned potential (a NEP) cooled 6 melts of about 100 atoms (starting temperature 1200 K) at 0.7 K/ps, under 0.3 GPa, and another, PET-MAD, annealed them. VASP, in r²SCAN+rVV10 without spin, then relaxed each glass's atoms and volume at 0 K. The melts were cooled under a load, which was chosen to bring six trial glasses near their measured densities. So fast a quench leaves more disorder than a real glass has, and the composition may really crystallise or unmix.", "caution": "Some of these results are doubtful; see the notes after them.", "cell": "Number 4 of 6. One cell's values scatter about the glass's.", "atoms_in_the_cell": {"Ge": 21, "S": 44, "Te": 35}, "structure": {"method": "A learned potential's quench, last relaxed in r²SCAN+rVV10 by our DFT code.", "cubic_cell_side_angstrom": 14.615, "positions_angstrom": {"Ge": [[1.04, 3.05, 3.62], [6.99, 10.45, 12.4], [8.53, 6.17, 3.13], [11.14, 6.64, 0.68], [1.15, 11.42, 1.49], [3.73, 11.47, 13.72], [3.8, 11.21, 7.45], [1.41, 14.21, 3.54], [2.03, 11.06, 10.59], [1.98, 4.71, 1.34], [5.46, 5.49, 1.01], [7.97, 8.15, 0.29], [6.01, 10.59, 4.77], [14.23, 8.33, 11.25], [4.73, 5.74, 8.51], [13.22, 11.16, 9.58], [13.6, 8.97, 0.03], [4.0, 8.09, 6.05], [4.48, 13.56, 5.07], [2.66, 4.66, 6.3], [14.47, 5.91, 13.57]], "S": [[3.42, 6.39, 1.44], [3.27, 13.32, 6.95], [6.08, 7.16, 14.28], [2.86, 2.89, 2.29], [7.77, 10.33, 14.51], [12.42, 5.19, 14.13], [4.8, 9.91, 12.53], [5.97, 11.03, 6.98], [6.59, 5.04, 2.9], [7.72, 12.35, 11.63], [11.95, 11.54, 7.77], [7.62, 8.69, 11.16], [14.03, 11.12, 0.12], [2.73, 6.5, 5.07], [4.43, 3.31, 6.09], [12.2, 8.35, 1.66], [14.49, 6.12, 11.35], [8.36, 8.28, 2.46], [9.79, 7.91, 8.35], [0.21, 4.91, 2.71], [13.23, 8.9, 9.38], [2.13, 12.38, 12.4], [3.31, 0.57, 4.11], [1.67, 13.57, 1.41], [12.58, 8.86, 12.68], [0.67, 11.95, 9.07], [1.04, 12.36, 4.78], [8.05, 11.05, 4.22], [4.46, 11.81, 3.71], [2.9, 10.22, 0.82], [5.79, 4.71, 6.75], [2.5, 9.73, 6.41], [14.42, 1.17, 3.59], [5.41, 8.47, 4.36], [0.09, 11.12, 3.44], [1.31, 4.25, 13.86], [1.06, 3.21, 5.85], [1.74, 8.97, 11.35], [5.1, 7.86, 7.97], [4.05, 11.04, 9.65], [10.3, 5.16, 2.13], [0.76, 7.64, 0.02], [9.71, 7.36, 13.75], [2.56, 5.19, 8.46]], "Te": [[11.51, 2.43, 4.73], [0.28, 0.4, 13.45], [10.09, 13.02, 0.24], [9.86, 12.43, 8.68], [12.25, 1.24, 7.16], [7.98, 4.43, 9.44], [9.86, 9.26, 10.32], [7.51, 1.89, 10.89], [7.98, 13.66, 2.94], [12.81, 1.66, 0.15], [13.2, 5.01, 8.22], [13.18, 8.47, 5.85], [12.88, 5.75, 5.61], [8.98, 3.29, 5.26], [11.02, 9.51, 4.65], [8.91, 9.3, 6.48], [6.79, 0.11, 5.24], [9.82, 14.44, 6.81], [12.09, 14.21, 1.75], [5.76, 5.45, 10.85], [14.41, 1.29, 10.94], [12.31, 12.22, 11.77], [3.89, 1.85, 9.2], [7.81, 1.62, 1.77], [5.69, 13.99, 11.88], [5.39, 3.18, 14.35], [11.92, 0.05, 10.56], [6.25, 0.5, 8.73], [5.2, 13.42, 14.56], [3.55, 1.58, 11.87], [8.93, 6.1, 5.68], [11.18, 3.34, 9.12], [9.12, 0.95, 14.06], [10.0, 5.2, 11.13], [7.93, 3.92, 13.3]]}}, "density": {"method": "The volume that VASP's r²SCAN+rVV10 gave after the learned potential's quench.", "known_error": "It was about 4% under the measured density in 32 chalcogenide glasses and films.", "g_per_cm3": 3.94}, "thermal_conductivity": {"method": "Calculated by the harmonic theory of Allen and Feldman, in r²SCAN+rVV10 without spin, by our plane-wave PAW DFT code. That relaxed the cell's atoms again at its volume, to 0.003 eV/Å, and found its force constants by perturbation theory, at 300 eV and Γ. They were interpolated to 4×4×4 wavevectors. The long-ranged forces of the Born charges are left out in this cell, where the filled and empty levels at that k-point, which may be a defect's, lie within 0.5 eV, and the levels there are smeared by 0.05 eV. A mode's diffusivity sums its couplings to the others by the heat flux, and we gave that sum's delta function a Gaussian's standard deviation of 0.46 meV, which is four spacings of the lower half of the modes. The modes have Bose–Einstein statistics, and the structure is frozen at every temperature. Anharmonicity, the long free paths of sound waves, any electrons' heat and a film's interfaces are left out.", "known_error": "It usually reads low, and it failed its check on changes. For about 35 chalcogenide glasses and films at room temperature, it gave a median of about 0.75 of the measured value, and 0.6 to 1.15 for eight in ten. Most bulk selenides read about 0.7, as did Ge₂Sb₂Te₅, the best-measured film, while one laboratory's films and two Te-rich glasses mostly read high. It followed the changes among bulk Ge–Ga–Se glasses, but among like tellurides it did worse than assuming none. Other temperatures are unchecked, and many such glasses soften or crystallise below 600 K.", "at_300_k_w_per_m_k": 0.155, "along_x_y_and_z_at_300_k_w_per_m_k": [0.16, 0.157, 0.149], "by_temperature_w_per_m_k": {"100 K": 0.133, "150 K": 0.144, "200 K": 0.15, "250 K": 0.153, "300 K": 0.155, "400 K": 0.158, "500 K": 0.159, "600 K": 0.159}}, "notes_on_the_results": {"caution": ["Some or all of this glass's cells have partly unmixed, into domains about as wide as a cell. So the values can depend on the cell's size, and needn't be a uniform glass's. "]}, "run_times": ["r²SCAN+rVV10 relaxation, perturbation theory and Allen–Feldman sums in our DFT code (100 atoms): 711 s on 16 vCPUs (AMD EPYC)."]}